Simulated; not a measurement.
{"formula": "Sc6Ga5Sb", "space_group": "Cmmm", "property": "Mössbauer parameters", "of": {"nucleus": "121Sb"}, "method": {"name": "r²SCAN", "program": "dft", "known_error": "In our tests its isomer shifts missed 16 measured ones by 0.5 mm/s on average, and its quadrupole couplings missed 83 measured ones of various elements, three of them Sb's, by 10% in the median."}, "notes": ["The parameters are for atoms at rest. Velocities are for the γ ray of 37.13 keV. The coupling is eQVzz, for the ground level's tabulated quadrupole moment Q of −543 mb (Stone, IAEA, INDC(NDS)-0833, 2021).", "The hyperfine field rests on the calculated magnetic order, leaves out its orbital and dipolar parts, and isn't given as a value. At Sb in Pd₂MnSb it was 15% too large (Phys. Rev. C 13, OSTI 7362589).", "The isomer shift is against InSb, from the density at the nucleus by a straight line that is fitted to the measured shifts of 16 sites. In our tests that line put InSb itself at +0.47 mm/s, and not at zero. How well it ranks similar crystals hasn't been tested.", "Spin–orbit coupling is left out, which can move the gradients at and beside Sb. In our tests it moved some heavy elements' by next to nothing, and Bi's in Bi₂Se₃ by over half.", "The gradients are those of the magnetic state, whose order, uneven filling of the orbitals or slight distortion can give a site a gradient or an asymmetry that the structure's symmetry forbids.", "The remaining notes are on the crystal's structure and ground state.", "r²SCAN can give a metal moments that are too large, or that the real one lacks, and can choose the wrong order."], "structure": {"cell": {"a": 4.344, "b": 13.134, "c": 8.142}, "sites": [["Sc", "4k", 0, 0, 0.2407], ["Sc", "8n", 0, 0.3321, 0.2419], ["Ga", "2b", 0.5, 0, 0], ["Ga", "4i", 0, 0.1665, 0], ["Ga", "4j", 0, 0.1797, 0.5], ["Sb", "2c", 0.5, 0, 0.5]], "relaxed_in": "r²SCAN", "starting_structure": "a calculated one from the Alexandria database"}, "values": {"sites": {"Sb": {"isomer_shift_mm_per_s": 0.78, "quadrupole_coupling_mm_per_s": 6.48, "Vzz_1e21_V_per_m2": -14.8, "asymmetry": 0.24, "Vzz_axis": "along c", "contact_hyperfine_field_T": null}}}, "ground_state": {"method": "r²SCAN", "program": "dft", "energy_above_hull_meV_per_atom": 131, "magnetic_order": "antiferromagnetic"}, "notes_on_the_results": {"notes": ["At Sb the calculation gives a contact hyperfine field of zero.", "By Löwdin's projections, Sb's valence shell holds 1.53 s and 3.67 p electrons, of which the p orbital along the axis of Vzz holds 1.34 electrons, and the two across it 1.17 each on average. These counts move charge from anions to cations, so they compare only between sites with like neighbours, and to about 0.03 electron. In our tests an imbalance of under 0.2 electron followed the gradient poorly. In a few test crystals an s electron was worth about −19 mm/s of shift, and a p electron +1."]}, "run_times": {"this_property": ["r²SCAN single point with electric field gradients, 2 runs (12 atoms, spin-polarised): 53 s (400 k-points) and 1.9 min (864 k-points) on 16 vCPUs (AMD EPYC).", "r²SCAN single point (12 atoms, 400 k-points, spin-polarised): 67 s on 16 vCPUs (AMD EPYC).", "Together these used 63 vCPU-minutes."]}}